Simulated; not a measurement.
{"formula": "LiSc2PaSe6", "space_group": "R3", "property": "Bader charges", "method": {"name": "r²SCAN+rVV10, with Bader's analysis of the density", "program": "our DFT code", "known_error": "In our tests on over 100 crystals, our DFT code's and VASP's mean charges of an element differed by 0.01 e in the median, and by about 0.3 e at most, in perchlorates, where our DFT code's match a calculation with all the electrons."}, "notes": ["A Bader charge is not an oxidation state: in a salt it's usually smaller, and in an alloy it also counts how the atoms share the space.", "Our own script averages the atoms' charges, and gives any maximum of the density on a bond between two like atoms of a non-metal or metalloid to those atoms.", "The values leave out spin–orbit coupling.", "The remaining notes are on the crystal's structure and ground state.", "Few compounds of Pa have been made, so a missing competing phase is likelier than usual.", "The gap in r²SCAN+rVV10 is typically 20 to 30% too narrow, by our tests.", "With spin–orbit coupling a gap in r²SCAN+rVV10 is usually too narrow, so it needn't be nearer the real one than the gap without."], "values": {"mean_charges_e": {"Li": 0.9, "Sc": 1.81, "Pa": 2.18, "Se": -1.12}, "mean_basin_volumes_Å3": {"Li": 4.0, "Sc": 10.9, "Pa": 19.9, "Se": 34.3}}, "structure": {"cell": {"a": 6.834, "c": 18.638}, "sites": [["Li", "3a", 0, 0, 0], ["Sc", "3a", 0, 0, 0.1948], ["Sc", "3a", 0, 0, 0.7], ["Pa", "3a", 0, 0, 0.5094], ["Se", "9b", 0.0263, 0.3525, 0.7695], ["Se", "9b", 0.032, 0.6851, 0.2717]], "relaxed_in": "r²SCAN+rVV10", "starting_structure": "a calculated one from the Alexandria database"}, "ground_state": {"method": "r²SCAN+rVV10", "program": "our DFT code", "energy_above_hull_meV_per_atom": 67, "magnetic_order": "none"}, "run_times": {"this_property": ["Our DFT code, r²SCAN+rVV10 single point with Bader charges (10 atoms, 196 k-points): 95 s on 4 vCPUs (Intel Xeon)."]}}